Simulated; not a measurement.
{"formula": "CsCo2PuCl8", "space_group": "R32", "property": "magnetic ground state among collinear orders", "method": {"name": "r²SCAN+U+rVV10 (U = 2.3 eV on Co)", "program": "dft", "known_error": "On oxides and halides with a U in our tests, it told rightly whether a magnet has a net moment or is an antiferromagnet in 158 of 184, missed measured ordered moments by 0.3 μB on average, and gave an order to 10 of 11 that really have none."}, "notes": ["The moments are spins alone, and a site's is that within a sphere whose radius is about 0.4 of its atom's shortest bond.", "A label such as Cl1 counts that element's sites, in the structure's order.", "The values with spin–orbit coupling rest on a further run, with no atom moved and the spins started along c. All the others leave it out. A small change in an actinide's spin doesn't show that the coupling matters little.", "A partly filled 5f shell has several states in r²SCAN, and a calculation can end in one that is up to 0.1 eV per atom above the lowest, with another gap and another ranking of the magnetic orders.", "The moments on plutonium are the spins alone, without the orbital moment, which opposes the spin and is usually as large or larger. The real moments on plutonium, and their order, may be quite different, or they may vanish. With five 5f electrons plutonium's real moment is about 1 μB at most, and with six it is zero, so a larger spin here doesn't mean a larger real moment.", "r²SCAN puts the filled 5f levels of plutonium too high and the empty ones too low, so the real gap may be much wider than r²SCAN's, as it was by 1.5 to 2 eV in our tests of three dioxides.", "The ground state's two gaps alone don't show whether spin–orbit coupling has inverted the bands.", "With spin–orbit coupling a gap in r²SCAN+U+rVV10 is usually too narrow, unless the bands are inverted, so it needn't be nearer the real one than the gap without."], "caution": "Some of these results are doubtful; see the notes after them.", "structure": {"cell": {"a": 6.33, "c": 29.125}, "sites": [["Cs", "3a", 0, 0, 0], ["Co", "6c", 0, 0, 0.2549], ["Pu", "3b", 0, 0, 0.5], ["Cl", "6c", 0, 0, 0.3305], ["Cl", "18f", 0.0044, 0.3301, 0.1063]], "relaxed_in": "r²SCAN+U+rVV10 (U = 2.3 eV on Co)", "starting_structure": "a calculated one from the Alexandria database"}, "values": {"magnetic_order": "ferrimagnetic", "kind_of_order_is_decided_in_this_method": false, "net_moment_μB_per_formula_unit": 1.0, "magnetisation_T": 0.035, "site_moments_μB": {"Co": 2.55, "Pu": -4.69, "Cl1": 0.06, "Cl2": 0.05}, "with_spin_orbit": {"sizes_of_spin_moments_μB": {"Co": 2.55, "Pu": 4.55}, "net_spin_moment_μB_per_formula_unit": 1.12}, "without_it_on_the_same_k_points": {"sizes_of_spin_moments_μB": {"Co": 2.55, "Pu": 4.69}, "net_spin_moment_μB_per_formula_unit": 1.0}, "list_of_orders": [{"order": "the ground state's order (spins opposed in all of the Co–Pu pairs at 4.47 Å and none of the Co–Co pairs at 5.85 Å)", "energy_meV_per_magnetic_atom": -8.5}, {"order": "spins opposed in all of the Co–Pu pairs at 4.47 Å and all of the Co–Co pairs at 5.85 Å", "energy_meV_per_magnetic_atom": -8.4}, {"order": "spins opposed in 2/3 of the Co–Pu pairs at 4.47 Å and 2/3 of the Co–Co pairs at 5.85 Å", "energy_meV_per_magnetic_atom": -5.9}, {"order": "parallel spins", "energy_meV_per_magnetic_atom": 0}]}, "ground_state": {"method": "r²SCAN+U+rVV10", "program": "dft", "energy_above_hull_meV_per_atom": 98}, "notes_on_the_results": {"notes": ["By their coarse meshes of k-points, the list's energies can be several meV off.", "The crystal's relaxation moved far from the starting structure.", "The magnetic order is undecided, since the lowest states are too close to rank with confidence. One of them has opposed spins and no net moment, and the values are for another. Spins are opposed in all of the Co–Pu pairs at 4.47 Å and in none of the Co–Co pairs at 5.85 Å.", "This is the lowest state found from 15 collinear starts. The list's distances and energies, per Co or Pu atom, are from rougher runs with fewer k-points, on the structure relaxed from parallel spins. With the full k-points, and relaxed only where that promised a gain, this state lies 8.5 meV per Co or Pu atom below parallel spins. Relaxing this order promised next to no gain, so its structure is the one to which the parallel start relaxed. The list leaves out further states, from −5.8 up.", "The electrons with a U may settle in several states, and this is the lowest that a search found in this cell."]}}